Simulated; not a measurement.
{"property": "how strain changes a point defect's energies", "host": "hcp Ru", "formula": "Ru", "defect": "Si on a site of Ru", "symbol": "Si_Ru", "method": "Plane-wave PAW DFT, in a supercell of 96 sites with 6×6×6 k-points, Methfessel–Paxton smearing of 0.2 eV and the defect's own symmetry, at 0 K and without vibrations, dispersion or spin–orbit coupling. It started on that site and was rattled and relaxed, and no other site was searched. PBEsol relaxed the atoms to 0.005 eV/Å without strain, and to 0.01 at each strain of the series. r²SCAN and RPBE each moved the atoms again, without strain. Each method has its own lattice and elastic constants, and its cutoff's middle is 390 eV in PBEsol, 450 eV in r²SCAN and 390 eV in RPBE. Each relaxed cell was searched for lower electronic states of that symmetry. A strained one starts from the unstrained structure and magnetic order, so another form may come lower under strain. Dipoles come from the stress less the perfect supercell's, averaged over the defect's own symmetry.", "known_error": "On about 4×4×4 k-points the main method (PBEsol, or RPBE in Fe, Co and Ni) missed 63 measured volumes of solutes and vacancies in elemental metals by just over 25% of their mean size on average, with every clear sign right, which narrowly fails a mark that was set beforehand. It was worst in iron and for both vacancies that were checked, whose contractions came out about twice the measured ones. No compound was checked. The series' departures from straight lines depend on the k-mesh, and are unsure.", "definitions": "Strain and stress are positive in tension. The conventional cell's a lies along x and its b in the plane of x and y, and tensors are listed as xx, yy, zz, yz, xz and xy. The elastic dipole is minus the formation energy's slope in the strain, with the atoms' chemical potentials fixed. The relaxation volume is that energy's slope in the pressure, where 1 Å³ is 6.24 meV/GPa. It's the crystal's change of volume at a fixed number of sites. An atom's listed neighbours are only its nearest, and may leave out bonds that are over about a tenth longer. Under biaxial strain the crystal is a film on the named plane with a free face, and under uniaxial stress a bar along the named direction with free sides, both by linear elasticity.", "notes": ["In this host the slopes under biaxial strain or uniaxial stress may depend on the k-mesh. In three of eight repeats on a finer k-mesh in non-cubic metals, a single defect's slope under biaxial strain or uniaxial stress moved by 12 to 17%, while its volume held."], "host_crystal": {"space_group": "P6_3/mmc", "a_b_c_Å": {"PBEsol": [2.691, 2.691, 4.247], "r²SCAN": [2.704, 2.704, 4.262], "RPBE": [2.734, 2.734, 4.312]}, "volume_per_atom_Å3": {"PBEsol": 13.32, "r²SCAN": 13.49, "RPBE": 13.96}, "bulk_modulus_GPa": {"PBEsol": 347, "r²SCAN": 338, "RPBE": 296}, "elastic_constants_in_PBEsol_GPa": {"C11": 630, "C12": 203, "C13": 189, "C33": 711, "C44": 209, "C66": 214}}, "structure_in_PBEsol": {"point_group_within_0.04_Å": "-6m2", "in_words": "One Si has 12 Ru at 2.63 to 2.70 Å, and lies on a site of Ru, which in the perfect crystal has 12 neighbours at a mean 2.66 Å.", "nearest_atoms_Å": ["Si 0.00 0.00 0.00", "Ru 1.34 -0.77 2.13", "Ru 1.34 -0.77 -2.13", "Ru 0.00 1.55 2.13", "Ru -1.34 -0.77 2.13", "Ru 0.00 1.55 -2.13", "Ru -1.34 -0.77 -2.13", "Ru -1.36 2.33 0.00", "Ru -2.70 0.01 0.00", "Ru 1.34 -2.35 0.00", "Ru 2.70 0.01 0.00", "Ru -1.34 -2.35 0.00", "Ru 1.36 2.33 0.00"]}, "Bader_charges_and_volumes_in_PBEsol": "Si +0.45 e and 11.1 Å³", "elastic_dipole_eV": {"PBEsol": [-2.5, -2.5, -0.5, 0.0, 0.0, 0.0], "r²SCAN": [-2.8, -2.8, -0.8, 0.0, 0.0, 0.0], "RPBE": [-2.4, -2.4, -0.8, 0.0, 0.0, 0.0]}, "relaxation_volume_Å3": {"PBEsol": -0.9, "r²SCAN": -1.0, "RPBE": -1.0}, "slopes_of_the_formation_energy": {"meV_per_%_of_biaxial_strain": {"(0 0 1)": {"PBEsol": 46, "r²SCAN": 52, "RPBE": 44}}, "meV_per_%_of_strain_under_uniaxial_stress": {"[1 0 0]": {"PBEsol": 17, "r²SCAN": 19, "RPBE": 16}}}, "agreement_of_the_methods": "Each of the defect's volumes and slopes has 3 methods. Of the 3 that aren't close to zero, they agree on every sign, and their range is a median 14% of the largest size.", "series_in_PBEsol": {"hydrostatic_pressure": {"volume_change_%": [-1.5, 0.0, 1.5], "pressure_GPa": [5.41, 0.0, -5.01], "defect": {"change_in_formation_energy_meV": [-31, 0, 25], "mean_distance_from_Si_to_its_12_nearest_Ru_Å": [2.652, 2.667, 2.682]}}, "biaxial_strain_on_(0 0 1)": {"strain_%": [-2.0, -1.0, 0.0, 1.0, 2.0], "stress_GPa": [-16.55, -7.79, 0.0, 6.87, 12.88], "volume_change_per_unit_strain": 1.47, "defect": {"change_in_formation_energy_meV": [-124, -55, 0, 36, 51], "mean_distance_from_Si_to_its_12_nearest_Ru_Å": [2.639, 2.653, 2.667, 2.681, 2.696]}}, "uniaxial_stress_along_[1 0 0]": {"strain_%": [-1.0, 0.0, 1.0], "stress_GPa": [-5.65, 0.0, 5.15], "volume_change_per_unit_strain": 0.54, "defect": {"change_in_formation_energy_meV": [-22, 0, 12], "mean_distance_from_Si_to_its_12_nearest_Ru_Å": [2.662, 2.667, 2.672]}}}, "run_times": ["PBEsol relaxation, in the DFT code (96 atoms): 23 s on 32 vCPUs (AMD EPYC).", "PBEsol relaxation and search for lower states of the perfect supercell, in the DFT code (96 atoms): 78 s on 32 vCPUs (AMD EPYC).", "PBEsol relaxation and search for lower states, in the DFT code (96 atoms): 220 s on 32 vCPUs (AMD EPYC).", "PBEsol relaxations and searches for lower states under strain of the perfect supercell, in the DFT code, 3 runs (96 atoms): 152 to 347 s each on 32 vCPUs (AMD EPYC).", "PBEsol relaxations and searches for lower states under strain, in the DFT code, 3 runs (96 atoms): 444 to 865 s each on 32 vCPUs (AMD EPYC).", "r²SCAN relaxation and search for lower states of the perfect supercell, in the DFT code (96 atoms): 107 s on 32 vCPUs (AMD EPYC).", "r²SCAN relaxation and search for lower states, in the DFT code (96 atoms): 490 s on 32 vCPUs (AMD EPYC).", "RPBE relaxation and search for lower states of the perfect supercell, in the DFT code (96 atoms): 71 s on 32 vCPUs (AMD EPYC).", "RPBE relaxation and search for lower states, in the DFT code (96 atoms): 241 s on 32 vCPUs (AMD EPYC)."]}